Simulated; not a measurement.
{"formula": "Zr3Ni2Pd2Sb4", "space_group": "Pm", "property": "Bader charges", "method": {"name": "r²SCAN, with Bader's analysis of the density", "program": "our DFT code", "known_error": "In our tests on over 100 crystals, our DFT code's and VASP's mean charges of an element differed by 0.01 e in the median, and by about 0.3 e at most, in perchlorates, where our DFT code's match a calculation with all the electrons."}, "notes": ["Sites are numbered by element in the order of the structure's list, and are given only where an element's atoms differ by 0.05 e or more.", "A Bader charge is not an oxidation state: in a salt it's usually smaller, and in an alloy it also counts how the atoms share the space.", "Our own script averages the atoms' charges, and gives any maximum of the density on a bond between two like atoms of a non-metal or metalloid to those atoms.", "Electrons between the atoms, as in an electride, count as an atom's unless the density has a maximum there.", "The values leave out spin–orbit coupling."], "structure": {"cell": {"a": 6.915, "b": 4.145, "c": 7.688, "beta": 90.27}, "sites": [["Zr", "1a", 0, 0, 0], ["Zr", "1a", 0.477, 0, 0.9081], ["Zr", "1b", 0.5398, 0.5, 0.4968], ["Ni", "1a", 0.4023, 0, 0.2594], ["Ni", "1b", 0.623, 0.5, 0.1438], ["Pd", "1a", 0.8624, 0, 0.6337], ["Pd", "1b", 0.1738, 0.5, 0.7726], ["Sb", "1a", 0.2512, 0, 0.5667], ["Sb", "1a", 0.7736, 0, 0.3017], ["Sb", "1b", 0.2551, 0.5, 0.128], ["Sb", "1b", 0.7614, 0.5, 0.8313]], "relaxed_in": "r²SCAN", "starting_structure": "a calculated one from the Open Quantum Materials Database"}, "values": {"mean_charges_e": {"Zr": 1.54, "Ni": -0.44, "Pd": -0.69, "Sb": -0.59}, "charges_of_unlike_sites_e": {"Zr1": 1.49, "Zr2": 1.52, "Zr3": 1.6, "Pd1": -0.61, "Pd2": -0.78, "Sb1": -0.51, "Sb2": -0.45, "Sb3": -0.55, "Sb4": -0.84}, "mean_basin_volumes_Å3": {"Zr": 15.1, "Ni": 14.2, "Pd": 20.6, "Sb": 26.3}}, "ground_state": {"method": "r²SCAN", "program": "our DFT code", "energy_above_hull_meV_per_atom": 108, "magnetic_order": "none"}, "run_times": {"this_property": ["Our DFT code, r²SCAN single point with Bader charges (11 atoms, 384 k-points): 31 s on 16 vCPUs (AMD EPYC)."]}}